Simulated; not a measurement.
{"formula": "BaCuGaF6", "space_group": "C2", "property": "refractive index and optical absorption", "method": {"name": "r²SCAN by independent particles, moved to HSE06's gap, without excitons, local fields, phonons or spin–orbit coupling", "program": "dft", "known_error": "In our tests on 54 crystals with direct gaps over 1.2 eV, it missed the refractive index measured below the gap by 3% on average, while Abbe numbers were about a quarter too high, and absorption near the edge was often only half the measured."}, "notes": ["The onsets share the error of HSE06's gap. In our tests on 80 compounds of Cu or Ag, HSE06 missed the measured gap by 0.35 eV on average, and was usually too narrow.", "The remaining notes are on the crystal's structure and ground state.", "r²SCAN puts Cu's and Ag's filled d levels too high, so such a compound's gap is typically 1 to 2 eV too narrow, and can close."], "structure": {"cell": {"a": 5.566, "b": 9.66, "c": 5.245, "beta": 92.63}, "sites": [["Ba", "2a", 0, 0, 0], ["Cu", "2b", 0, 0.3341, 0.5], ["Ga", "2b", 0, 0.678, 0.5], ["F", "4c", 0.1785, 0.543, 0.3359], ["F", "4c", 0.1846, 0.821, 0.3366], ["F", "4c", 0.2258, 0.693, 0.7764]], "relaxed_in": "r²SCAN", "starting_structure": "a calculated one from the Alexandria database"}, "values": {"refractive_index_at_long_wavelengths": 1.51, "electronic_permittivity": 2.27, "refractive_index_at_589_nm": 1.52, "refractive_index_at_589_nm_by_polarisation": {"at 25° from a": 1.5, "at 22° from c": 1.53, "along b": 1.53}, "birefringence_at_long_wavelengths": 0.025, "birefringence_at_589_nm": 0.031, "abbe_number": 46, "onset_of_direct_absorption_at_1_per_μm_eV": 3.79, "onset_above_band_gap_eV": 0.41, "onset_of_direct_absorption_at_10_per_μm_eV": 6.41, "direct_absorption_at_589_nm_per_μm": 0, "efficiency_of_an_ideal_solar_cell_0.5_μm_thick_by_direct_absorption_percent": 0.5}, "ground_state": {"method": "r²SCAN", "program": "dft", "energy_above_hull_meV_per_atom": 127, "magnetic_order": "none"}, "notes_on_the_results": {"notes": ["Every transition is moved up by 1.56 eV, which makes the least direct gap 3.52 eV, as in HSE06. The band gap in HSE06 is 3.38 eV, and without phonons nothing is absorbed between the two.", "The transition across r²SCAN's least direct gap, at Γ, is forbidden or nearly so: its Kane energy 2|p|²/m is under 0.01 eV. No transition at that point up to 3.0 eV higher has a mean Kane energy of 1 eV.", "Some polarisation reaches 1 per μm at 3.70 eV, and at 4.74 eV all of them do, a spread of 1.04 eV. The first polarisation lies along b and the last at 27° from a, 90° apart.", "Up to 11 eV, the mean ε₂, smoothed by 0.1 eV, has a peak of 0.58 at 6.6 eV."]}, "run_times": {"this_property": ["HSE06 single point (9 atoms, 64 k-points): 13 s on 16 vCPUs (AMD EPYC).", "r²SCAN single point with independent-particle optics, 2 runs (9 atoms, 120 k-points): 20 s (1 k-point for the optics, 19 empty bands) and 3.8 min (35 empty bands, k·p interpolation between the k-points) on 4 vCPUs (AMD EPYC).", "Together these used 20 vCPU-minutes."]}}